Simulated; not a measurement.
{"formula": "Hf3Ge", "space_group": "P4_2/n", "property": "lattice thermal conductivity", "of": {"temperature_K": 600}, "method": {"name": "the phonons' Boltzmann equation with three-phonon, four-phonon and isotope scattering but none by electrons, and wave-like tunnelling between branches, on forces from r²SCAN", "program": "The DFT code, phono3py 4.13 and FourPhonon 1.3, with our own scripts for the force constants", "known_error": "In our test on six metals, against the lattice's part in published calculations that have the electrons' scattering, three came within 15% and three were about 2 to 4 times too high, and four carbides and nitrides that we checked for their high values were 4 to 9 times too high."}, "notes": ["The conductivity is a mean over directions, for the perfect lattice as it is at 0 K, whether or not that survives to this temperature.", "The force constants were fitted to the forces in 46 randomly displaced supercells, without the long-range forces of Born charges, which need a gap.", "In r²SCAN the crystal has no gap, or one of under 0.1 eV. Heat that electrons carry, which is most of a good metal's, is left out, and so is their scattering of phonons. In our test, InAs, InSb and black phosphorus, whose calculated gaps are under 0.1 eV, came within 13% of their measured conductivities. Cu, TiC and θ-TaN came within 15% of the lattice's part in published calculations that have that scattering, but W was 4 times as high. Al was about 2 to 3.5 times as high as published even without it. TiN, HfN, TaC and NbC, which were checked for their high values, were 4 to 9 times as high as published lattice parts.", "The strongest bonds set the cubic forces' share, which says little of a loosely held atom.", "The carriers' medians are weighted by the heat that each mode carries, and that of the free path needn't be the product of the other two. These medians follow whichever modes still carry the heat, so more scattering can raise them.", "Branches are counted from the lowest at each wavevector.", "The phonons' mesh has 225 wavevectors, and a listed mode's share of the heat is that of all its equivalent wavevectors together. The modes nearest Γ also stand for the longer waves that the mesh misses, so their shares, and those of the lowest frequencies, depend on the mesh.", "Tunnelling between branches is in the conductivity, and is left out of the shares of the heat and of the medians.", "An element's sites are numbered in the order in which the structure lists them.", "The heat capacity and the diffusivity too are the vibrations' alone.", "The supercells' electrons are smeared by 0.2 eV, which weakens any anomaly that comes from the Fermi surface.", "Wavevectors q are in the reciprocal axes of the conventional cell.", "The values leave out spin–orbit coupling."], "caution": "Some of these results are doubtful; see the notes after them.", "values": {"conductivity_W_per_m_K": 1.3, "conductivity_by_axis_W_per_m_K": {"a": 1.2, "b": 1.2, "c": 1.5}, "isotopically_pure_conductivity_W_per_m_K": 1.3, "conductivity_in_100_nm_grains_W_per_m_K": 1.0, "conductivity_by_axis_within_one_100_nm_grain_W_per_m_K": {"a": 0.92, "b": 0.92, "c": 1.3}, "frequency_below_which_heat_is_carried_in_100_nm_grains_cm-1": {"50%": 43, "90%": 104}, "percent_of_heat_by_the_lowest_three_branches_in_100_nm_grains": 59, "lattice_thermal_diffusivity_mm2_per_s": 0.62, "isochoric_heat_capacity_MJ_per_m3_K": 2.03, "heat_carriers": {"median_free_path_nm": 15, "median_speed_km_per_s": 2.1, "median_lifetime_ps": 7.5, "percent_of_heat_capacity_that_carries_half_the_heat": 0.63}, "frequency_below_which_heat_is_carried_cm-1": {"50%": 37, "90%": 94}, "percent_of_heat_by_frequency_cm-1": {"0 to 20": 11, "20 to 40": 45, "40 to 60": 19, "60 to 80": 11, "80 to 100": 5, "100 to 120": 4, "over 120": 5}, "percent_of_heat_by_branch": {"1": 19, "2": 24, "3": 24, "4": 4, "5": 2, "6": 1, "7 to 96": 25}, "modes_that_carry_the_most_heat": [{"branch": 3, "at": "q = (1/5, 0, 0)", "equivalent_wavevectors": 4, "frequency_cm-1": 25, "speed_km_per_s": 4.0, "lifetime_ps": 31, "percent_of_heat": 10.0}, {"branch": 3, "at": "q = (1/5, 0, 1/9)", "equivalent_wavevectors": 8, "frequency_cm-1": 37, "speed_km_per_s": 3.8, "lifetime_ps": 9.2, "percent_of_heat": 4.7}, {"branch": 3, "at": "q = (0, 0, 1/9)", "equivalent_wavevectors": 2, "frequency_cm-1": 29, "speed_km_per_s": 4.1, "lifetime_ps": 19, "percent_of_heat": 3.8}, {"branch": 3, "at": "q = (1/5, 1/5, 0)", "equivalent_wavevectors": 4, "frequency_cm-1": 36, "speed_km_per_s": 3.8, "lifetime_ps": 13, "percent_of_heat": 3.4}, {"branch": 2, "at": "q = (1/5, 0, 0)", "equivalent_wavevectors": 4, "frequency_cm-1": 15, "speed_km_per_s": 2.4, "lifetime_ps": 30, "percent_of_heat": 3.4}, {"branch": 2, "at": "q = (1/5, 0, 1/9)", "equivalent_wavevectors": 8, "frequency_cm-1": 22, "speed_km_per_s": 2.4, "lifetime_ps": 15, "percent_of_heat": 3.1}, {"branch": 1, "at": "q = (1/5, 0, 1/9)", "equivalent_wavevectors": 8, "frequency_cm-1": 21, "speed_km_per_s": 2.2, "lifetime_ps": 14, "percent_of_heat": 2.5}, {"branch": 2, "at": "q = (1/5, 1/5, 0)", "equivalent_wavevectors": 4, "frequency_cm-1": 19, "speed_km_per_s": 2.2, "lifetime_ps": 29, "percent_of_heat": 2.4}], "heat_capacity_weighted_anharmonic_linewidth_percent_of_frequency": 2.1, "cubic_forces_at_classical_thermal_displacements_percent_of_harmonic": 19, "four_phonon_percent_of_heat_carrying_phonons_scattering": 14, "tunnelling_percent_of_conductivity": 20}, "structure": {"origin_choice": 2, "cell": {"a": 10.936, "c": 5.417}, "sites": [["Hf", "8g", 0.034, 0.5686, 0.2446], ["Hf", "8g", 0.1096, 0.2224, 0.0284], ["Hf", "8g", 0.1428, 0.6677, 0.7242], ["Ge", "8g", 0.0463, 0.2087, 0.5359]], "relaxed_in": "r²SCAN", "starting_structure": "a calculated one from the Materials Project"}, "ground_state": {"method": "r²SCAN", "program": "dft", "energy_above_hull_meV_per_atom": 19, "magnetic_order": "none"}, "notes_on_the_results": {"notes": ["Its phonons live so long that scattering by electrons, which is left out, may well dominate. So the conductivity may be several times too high, and fall too fast with temperature.", "The conductivity would be 18% higher without four-phonon scattering, and 1% lower in the relaxation-time approximation.", "Our own correction for the longest sound waves, which phono3py's mesh samples poorly, gives 13% of the conductivity.", "The grains' walls are taken to scatter every phonon. The conductivity in grains includes 0.26 W/(m K) of tunnelling, which was calculated again with the walls' scattering added to the modes' widths. The values by axis within one grain include tunnelling.", "Tunnelling isn't calculated again for the mean values without four-phonon scattering and with one isotope of each element, but is held at 0.26 W/(m K).", "By the fitted force constants, the lowest optical mode at Γ is 39 cm⁻¹, with 97% of its kinetic energy on Hf (56% on Hf3 and 38% on Hf1); and the lowest mode of the waves that double the cell, at X, is 32 cm⁻¹, moving the atoms mostly along c, with 90% of its kinetic energy on Hf (37% on Hf3 and 28% on Hf1). Under 40 cm⁻¹ the fit can be off by tens of cm⁻¹, and can hide a weak instability. A mode can be low because its atoms are heavy, so these shares needn't show which atom is held most loosely.", "A separate calculation of its harmonic spectrum, by frozen waves, found no imaginary mode at its own wavevectors."]}, "run_times": {"this_property": ["Drawing of randomly displaced supercells: 2 s on 4 vCPUs (AMD EPYC).", "r²SCAN single point, 48 runs: from 87 s (96 atoms, 2×2×2 k-mesh) to 10 min (160 atoms, 12 k-points) on 16 vCPUs (AMD EPYC), summing to 4.3 h.", "r²SCAN single point, 2 runs (160 atoms, 32 k-points): 14 to 15 min each on 32 vCPUs (Intel Xeon).", "phono3py and FourPhonon, phonon Boltzmann transport with three-phonon scattering and randomly sampled four-phonon processes, after a fit of force constants to given forces (32 atoms, 225 three-phonon q-points): 6.1 min on 16 vCPUs (AMD EPYC).", "Together these used 86 vCPU-hours."]}}